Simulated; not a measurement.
{"formula": "Cu3Te2S", "space_group": "Cmcm", "property": "Bader charges", "method": {"name": "r²SCAN, with Bader's analysis of the density", "program": "our DFT code", "known_error": "In our tests on over 100 crystals, our DFT code's and VASP's mean charges of an element differed by 0.01 e in the median, and by about 0.3 e at most, in perchlorates, where our DFT code's match a calculation with all the electrons."}, "notes": ["Sites are numbered by element in the order of the structure's list, and are given only where an element's atoms differ by 0.05 e or more.", "A Bader charge is not an oxidation state: in a salt it's usually smaller, and in an alloy it also counts how the atoms share the space.", "Our own script averages the atoms' charges, and gives any maximum of the density on a bond between two like atoms of a non-metal or metalloid to those atoms.", "Electrons between the atoms, as in an electride, count as an atom's unless the density has a maximum there.", "The values leave out spin–orbit coupling."], "values": {"mean_charges_e": {"Cu": 0.35, "Te": -0.11, "S": -0.84}, "charges_of_unlike_sites_e": {"Cu1": 0.5, "Cu2": 0.28}, "mean_basin_volumes_Å3": {"Cu": 14.6, "Te": 31.5, "S": 22.0}}, "structure": {"cell": {"a": 3.981, "b": 7.196, "c": 17.977}, "sites": [["Cu", "4c", 0, 0.0813, 0.25], ["Cu", "8f", 0, 0.1473, 0.63], ["Te", "8f", 0, 0.4784, 0.5765], ["S", "4c", 0, 0.7553, 0.25]], "relaxed_in": "r²SCAN", "starting_structure": "a calculated one, made by putting other elements into a structure from the Materials Project or the Crystallography Open Database and relaxing it with the learned potential PET-OMat"}, "ground_state": {"method": "r²SCAN", "program": "our DFT code", "energy_above_hull_meV_per_atom": 12, "magnetic_order": "none"}, "run_times": {"this_property": ["Our DFT code, r²SCAN single point with Bader charges (12 atoms, 441 k-points): 19 s on 16 vCPUs (AMD EPYC)."]}}